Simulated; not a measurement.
{"formula": "HgZnS2", "space_group": "P-4m2", "property": "point defect", "of": {"defect": "Li on Hg's site"}, "method": {"name": "HSE06 supercell at one k-point, with the atoms held where r²SCAN left them after a search in PBEsol, and corrected for its size", "program": "VASP 6.6.1, with our DFT code for the band gap and the permittivities, and pydefect 0.10.1 for the correction"}, "notes": ["Charges from +1 to −1 were calculated, in a supercell of 48 atoms whose images lie 10.6 Å apart. There, at one mean-value k-point, away from Γ, VASP relaxed ten defect structures with PBEsol, and then, with r²SCAN, the best at each charge that the defect held. A relaxation stops, often at its first step in the second functional, once it is predicted to gain under 4 meV more in the first or 8 meV in the second, and that gain is counted. One that runs out of steps may have up to 50 meV left. The size correction (after Kumagai and Oba) uses a static permittivity of 11.9 to 17.4 by axis.", "This Li has no valence electron left to give once the defect's charge is −1, so at +1 the further holes are on the host's atoms. Only the nearest neighbours are listed, so longer bonds may be left out."], "caution": "The crystal's structure or ground state is in some doubt; see the notes after the results.", "values": {"host_band_gap_eV": 1.54, "stable_charges": [1, -1], "transition_levels": [{"charges": "+1/-1", "above_valence_band_eV": 0.27, "below_conduction_band_eV": 1.27}]}, "structure": {"cell": {"a": 3.963, "c": 5.744}, "sites": [["Hg", "1a", 0, 0, 0], ["Zn", "1c", 0.5, 0.5, 0.5], ["S", "2g", 0, 0.5, 0.28]], "relaxed_in": "r²SCAN", "starting_structure": "a calculated one from the Open Quantum Materials Database"}, "ground_state": {"method": "r²SCAN", "program": "our DFT code", "energy_above_hull_meV_per_atom": 34, "magnetic_order": "none"}, "notes_on_the_results": {"notes": ["VASP then ran HSE06 on two of the defect's structures and on the perfect cell, with the atoms held. Those are the states that were stable in r²SCAN or might become so, and the hybrid hasn't tested any other charge. The valence-band top is the perfect cell's highest level, moved by r²SCAN's step from its k-point to the true top, and the gap of 1.5 eV is HSE06's by our DFT code. These values leave out spin–orbit coupling, which narrows the ground state's gap by 0.02 eV.", "As the Fermi level rises through the gap, the defect's charge goes from +1 to −1. (+1/−1) lies 0.27 eV above the valence-band top and 1.27 eV below the conduction-band bottom. It takes more than one electron at once (negative U), and there the charge 0 lies 0.24 eV higher by a hydrogen-like estimate.", "Counting from the valence-band top, the study from r²SCAN's energies, in the same gap, has (+1/−1) at 0.15 eV.", "At a charge of −1, it has 4 S at 2.43 to 2.46 Å, where Hg had 4 S at 2.55 Å. At a charge of +1, it has 4 S at 2.31 to 2.44 Å, where Hg had 4 S at 2.55 Å, and lies 0.4 Å off the site, and 2 S atoms have moved 0.9 Å off their sites, and two S have formed a bond of 2.13 Å.", "The remaining notes are on the crystal's structure and ground state.", "Learned potentials relaxed some other structures of this formula and put them higher, and DFT didn't calculate them, so one may still be lower.", "Without spin–orbit coupling, a narrow gap in r²SCAN of a compound of Sb, Te, Hg or Tl can be too wide as well as too narrow."], "on_the_method": {"known_error": "Only two deep acceptors' levels were checked, which were 0.06 and 0.13 eV deeper than measured."}}, "run_times": {"this_property": ["Our DFT code, r²SCAN single point (4 atoms, 96 k-points): 6 s on 4 vCPUs (AMD EPYC).", "Our DFT code, HSE06 single point with band energies (4 atoms, 245 k-points, bands at 2 k-points): 23 s on 16 vCPUs (AMD EPYC).", "Our DFT code, r²SCAN single point with band energies (4 atoms, 216 k-points, bands at 4 k-points): 6 s on 4 vCPUs (AMD EPYC).", "Our DFT code, r²SCAN DFPT Γ-point phonons, permittivity and Born charges with their ground state (4 atoms, 256 k-points, 864-point k-mesh for the density and further k-points of its own for the field's response): 69 s on 4 vCPUs (AMD EPYC).", "pydefect, finite-size charge corrections, 11 runs: 2 to 3 s each on 4 vCPUs, summing to 24 s.", "Its runs, timed or not, include those on the perfect crystal, and the semilocal search for the defect's structures."]}}